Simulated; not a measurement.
{"formula": "Li2ThSb2", "space_group": "P-3m1", "property": "refractive index and optical absorption", "method": {"name": "r²SCAN+rVV10 by independent particles, moved to HSE06's gap, without excitons, local fields, phonons or spin–orbit coupling", "program": "dft", "known_error": "In our tests on 54 crystals with direct gaps over 1.2 eV, it missed the refractive index measured below the gap by 3% on average, while Abbe numbers were about a quarter too high, and absorption near the edge was often only half the measured."}, "notes": ["The remaining notes are on the crystal's structure and ground state.", "Without spin–orbit coupling, a narrow gap in r²SCAN+rVV10 of a compound of Sb, Te, Hg or Tl can be too wide as well as too narrow.", "With spin–orbit coupling a gap in r²SCAN+rVV10 is usually too narrow, so it needn't be nearer the real one than the gap without."], "caution": "Some of these results are doubtful; see the notes after them.", "structure": {"cell": {"a": 4.556, "c": 7.446}, "sites": [["Li", "2d", "1/3", "2/3", 0.376], ["Th", "1a", 0, 0, 0], ["Sb", "2d", "1/3", "2/3", 0.7588]], "relaxed_in": "r²SCAN+rVV10", "starting_structure": "a calculated one from the Alexandria database"}, "values": {"refractive_index_at_long_wavelengths": 3.53, "electronic_permittivity": 12.4, "refractive_index_at_589_nm": 4.09, "refractive_index_at_589_nm_by_polarisation": {"across c": 4.34, "along c": 3.61}, "birefringence_at_long_wavelengths": 0.393, "birefringence_at_589_nm": 0.73, "abbe_number": null, "onset_of_direct_absorption_at_1_per_μm_eV": 1.39, "onset_above_band_gap_eV": 0.58, "onset_of_direct_absorption_at_10_per_μm_eV": 1.51, "direct_absorption_at_589_nm_per_μm": 48, "efficiency_of_an_ideal_solar_cell_0.5_μm_thick_by_direct_absorption_percent": 15.6}, "ground_state": {"method": "r²SCAN+rVV10", "program": "dft", "energy_above_hull_meV_per_atom": 10, "magnetic_order": "none"}, "notes_on_the_results": {"notes": ["Every transition is moved up by 0.14 eV, which makes the least direct gap 1.39 eV, as in HSE06. The band gap in HSE06 is 0.81 eV, and without phonons nothing is absorbed between the two.", "The transition across r²SCAN+rVV10's least direct gap, at L, is allowed: its Kane energy 2|p|²/m is 1.68 eV, as a mean over polarisations (2.5 across c and 0.00 along c). Another strong transition lies only 0.03 eV higher, and isn't counted.", "The polarisations' onsets lie close together: their spread, from where one reaches 1 per μm to where all do, is 0.02 eV.", "Up to 8 eV, the mean ε₂, smoothed by 0.1 eV, has peaks of 18 at 2.1 eV, 12 at 3.2 eV and 13 at 5.4 eV.", "Light of 589 nm lies above the direct gap, so the index there is the real part of a complex one, which we haven't tested and which can change fast with the wavelength. The mean index doesn't rise from 656 nm to 486, where it is 4.65 and 3.13, so it has no Abbe number.", "Sunlight (AM1.5G) offers 53.7 mA/cm² above the band gap of 0.81 eV, of which a film 500 nm thick on a mirror, with no reflection at its front, absorbs 32.9 by direct transitions. With only the radiative loss of a perfect absorber with that gap, a film's efficiency would be 15.6%. With so indirect a gap a real film also absorbs with a phonon's help, as silicon does, and could be far more efficient.", "Spin–orbit coupling, which is left out, narrows the least direct gap by 0.28 eV, and may move the onsets by as much. A solar cell's efficiency could be far from this one.", "The onsets share the error of HSE06's gap. In our tests on 27 semiconductors to which it gave under 1 eV, HSE06 missed the measured gap by 0.2 eV on average."]}, "run_times": {"this_property": ["HSE06 single point (5 atoms, 144 k-points): 9 s on 16 vCPUs (Intel Xeon).", "r²SCAN+rVV10 single point with independent-particle optics (5 atoms, 288 k-points, 61 bands, k·p interpolation between the k-points): 39 s on 4 vCPUs (Intel Xeon).", "r²SCAN+rVV10 single point with independent-particle optics (5 atoms, 288 k-points, 1 k-point for the optics, 21 empty bands): 18 s on 4 vCPUs (Intel Xeon).", "Together these used 6.2 vCPU-minutes."]}}